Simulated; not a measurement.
{"formula": "Dy2OS2", "space_group": "Pnma", "property": "point defect", "of": {"defect": "O on S's site", "site": ["S", "4c", 0.4004, 0.25, 0.0133]}, "method": {"name": "HSE06 supercell at one k-point, with the atoms held where r²SCAN left them after a search in PBEsol, and corrected for its size", "program": "VASP 6.6.1, with our DFT code for the band gap and the permittivities, and pydefect 0.10.1 for the correction", "known_error": "This sort of defect wasn't checked systematically, but donors' levels deeper than 0.1 eV were 0.3 eV from measured ones on average, and anion vacancies' 0.5 eV; it binds localised holes less deeply than our study in r²SCAN, by up to 2 eV in the widest gaps."}, "notes": ["An electron that might trap itself beside it wasn't sought. Only the nearest neighbours are listed, so longer bonds may be left out.", "The remaining notes are on the crystal's structure and ground state.", "Dy is calculated as trivalent, with its 4f electrons held in the core, so their moment and levels are left out. Its PAW file is pslibrary's, regenerated with an added f projector that was set by agreement with VASP.", "The gap in r²SCAN is usually too narrow, but the 4f levels that are left out, above all Pr's and Tb's, can really lie inside a wide gap, and make the real one narrower still."], "caution": "Some of these results are doubtful; see the notes after them.", "values": {"host_band_gap_eV": 3.13, "stable_charges": [1, 0], "transition_levels": [{"charges": "+1/0", "above_valence_band_eV": 0.0, "below_conduction_band_eV": 3.13}]}, "structure": {"cell": {"a": 15.536, "b": 3.796, "c": 6.727}, "sites": [["Dy", "4c", 0.0408, 0.25, 0.2054], ["Dy", "4c", 0.1645, 0.25, 0.7557], ["O", "4c", 0.0307, 0.25, 0.8689], ["S", "4c", 0.3187, 0.25, 0.5454], ["S", "4c", 0.4004, 0.25, 0.0133]], "relaxed_in": "r²SCAN", "starting_structure": "a measured one from the Crystallography Open Database"}, "ground_state": {"method": "r²SCAN", "program": "our DFT code", "energy_above_hull_meV_per_atom": 12, "magnetic_order_without_4f_moments": "none"}, "notes_on_the_results": {"notes": ["Charges from +2 to −2 were calculated, in a supercell of 80 atoms whose images lie 10.1 Å apart. There, at one mean-value k-point, away from Γ, VASP relaxed 17 defect structures with PBEsol, and then, with r²SCAN, the best at each charge that the defect held. A relaxation stops, often at its first step in the second functional, once it is predicted to gain under 4 meV more in the first or 8 meV in the second, and that gain is counted. One that runs out of steps may have up to 50 meV left. The size correction (after Kumagai and Oba) uses a static permittivity of 15.3 to 18.1 by axis. Of two sites it is on the one that is lowest at a charge of 0, by 0.16 eV in PBEsol. Its other charges were started only there, and on another site its levels may differ.", "VASP then ran HSE06 on two of the defect's structures and on the perfect cell, with the atoms held. Those are the states that were stable in r²SCAN or might become so, and the hybrid hasn't tested any other charge. The valence-band top is the perfect cell's highest level, moved by r²SCAN's step from its k-point to the true top, and the gap of 3.1 eV is HSE06's by our DFT code. The 4f electrons of Dy are held in the core, so any band edge, level or trapping that they would bring is left out.", "As the Fermi level rises through the gap, the defect's charge goes from +1 to 0. (+1/0) lies 0.00 eV above the valence-band top and 3.13 eV below the conduction-band bottom. No negative state was found to be stable in the gap.", "Counting from the valence-band top, the study from r²SCAN's energies, in the same gap, has (+1/0) at 0.23 eV. That study's energy at a charge of +1 isn't plain r²SCAN's, whose self-interaction tends to spread a carrier. The trapped hole's energy is taken from its orbital, as calculated in the same structure without that carrier.", "At a charge of 0, it has 3 Dy at 2.17 to 2.31 Å and 2 O at 2.80 Å, where S had 5 Dy at 2.70 to 2.95 Å and 3 O at 3.24 to 3.27 Å (of which 2 Dy are now 3.54 Å away and 1 O is now 3.79 Å away), and lies 0.7 Å off the site. At a charge of +1, with one unpaired electron and 71% of the atoms' spin on two S, it has 3 Dy at 2.14 to 2.33 Å and 2 O at 2.80 Å, where S had 5 Dy at 2.70 to 2.95 Å and 3 O at 3.24 to 3.27 Å (of which 2 Dy are now 3.57 Å away and 1 O is now 3.84 Å away), and lies 0.7 Å off the site.", "The level (+1/0) lies so near the valence-band top that the charge +1 may not be stable. HSE06 often makes so wide a gap too narrow, by a few tenths of an eV or, in the widest, by over 2 eV, so levels may lie further from one edge or both than is given, and one just inside the true gap may be missed.", "Another form of this crystal is 3 meV per atom lower, so this one may be unstable to a distortion that this supercell can't hold."]}, "run_times": {"this_property": ["Our DFT code, r²SCAN single point (20 atoms, 24 k-points): 19 s on 4 vCPUs (Intel Xeon).", "Our DFT code, HSE06 single point (20 atoms, 24 k-points): 2.0 min on 16 vCPUs (AMD EPYC).", "Our DFT code, r²SCAN single point with band energies (20 atoms, 64 k-points, bands at 4 k-points): 28 s on 4 vCPUs (Intel Xeon).", "Our DFT code, r²SCAN DFPT Γ-point phonons, permittivity and Born charges with their ground state (20 atoms, 40 k-points, 384-point k-mesh for the field's response in a reduced basis): 12 min on 16 vCPUs (AMD EPYC).", "pydefect, finite-size charge corrections, 22 runs: 1 to 4 s each on 4 vCPUs, summing to 48 s.", "Its runs, timed or not, include those on the perfect crystal, and the semilocal search for the defect's structures."]}}